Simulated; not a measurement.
{"material": "amorphous Mg₀.₆Ba₀.₄O₁ on Si", "family": "amorphous insulators on silicon, germanium and other cubic channels", "design": {"channel": "Si", "host": "Mg", "guest": "Ba", "share": 0.4, "nitrogen": 0}, "what": "one periodic stack of amorphous Mg₀.₆Ba₀.₄O₁ and Si(001), with two interfaces", "formula": "Ba24Mg36O76Si88", "method": "A stack is periodic, with two abrupt interfaces on Si(001), and has no native oxide, interlayer, hydrogen or fixed charge. The insulator has just enough extra anions to take the electrons of the faces' cut bonds. The insulator was melted and quenched between the faces by the learned potential PET-MAD, with every mass set to 25 u, under restraints that keep the channel whole, its back bonds free of anions, the anions apart and the film unpolarised. Then r²SCAN relaxed it for up to about eight steps at one k-point, with the channel's inner planes held, and lined up the two sides by the potentials at their atoms. The insulator's edges are medians over 6 cells of the glass alone, which PET-MAD quenched and r²SCAN relaxed. They are from PBE0 with 1/ε∞ of exact exchange, in one snapshot of PET-MAD's zero-point and 300 K vibrations. The channel's edges are HSE06's at r²SCAN's lattice, with the valence edge raised as spin–orbit coupling raises r²SCAN's. The code is our DFT code, but for the channel's lattice and spin–orbit shift and the glass's ε∞, which are VASP's.", "check_against_measurements": {"summary": "This method failed its check, against internal photoemission from one group on 12 channels and photoemission from seven groups on silicon. Between channels, a change in the insulator's conduction edge over the channel's valence edge was 0.68 eV off (root mean square), where 0.5 was allowed and predicting no change gives 0.70. A change of insulator was 0.69 eV off for electrons, against 0.64, and 0.87 for holes, against 0.92. Without silica, both were about twice as far off as predicting no change. Against internal photoemission, the conduction edges of insulators other than silica lay 0.5 eV too low on silicon, on average, and 0.5 eV too high on germanium. Barriers for holes were 0.7 eV too high on average, and Al₂O₃'s and HfO₂'s on silicon 0.9 to 2.3 eV too high. Nine of the alloy channels weren't compared, SiGe among them. The channel's gap, which the barrier for electrons subtracts, is unchecked, as are the density, the permittivity and the bonds.", "properties": {}}, "caveats": ["The potential feels no long-range field, and it sets where the ions near the interface end up, and so the interface's dipole. Melting eight pairs again in r²SCAN moved their mean barriers by up to 0.7 eV, and the standard errors leave that out.", "A stack has a gap if r²SCAN gives it over 0.3 eV at its one k-point. The others are averaged in, and the mean is unsound if they are the majority.", "By our own rule, a cell is partly crystallised if its cations' strongest Bragg peak is over half a perfect crystal's. Glassy ones have 0.15 to 0.4 of it, and some lie between.", "The hybrid's gaps of these glasses can miss those of real films by about 2 eV either way. Silica's is 9.9 eV against a measured 8.9 (Afanas'ev and Stesmans, 2000)."], "against_photoemission": "This very pair wasn't compared. In the check's MgO on Si, the insulator's conduction edge over the channel's valence edge is 0.80 eV below one group's measured value, and the barrier for holes is 0.31 eV above what follows from that group's gap of the insulator. This design may miss by another amount.", "this_stack": {"electron_barrier_ev": 0.943, "hole_barrier_ev": 2.838, "r2scan_gap_at_one_k_point_ev": 1.288}, "mean_of_all_stacks": {"electron_barrier_ev": 1.052, "hole_barrier_ev": 2.729, "percent_with_a_gap": 90.0}, "partly_crystallised": false, "strongest_bragg_peak_of_the_cations": 0.118, "mean_atom_of_the_channel_faces": {"bonds_to_insulator_anions": 2.062, "bonds_to_insulator_cations": 0.0, "bonds_along_the_face": 0.0, "share_with_under_four_bonds": 0.0}, "largest_force_left_ev_angstrom": 0.063, "quench_ps": 13.8, "structure_from_learned_potential": {"lattice_angstrom": [[10.88, 0.0, 0.0], [0.0, 10.88, 0.0], [0.0, 0.0, 34.166]], "sites_fractional": [["Si", 0.0233, 0.0157, 0.3967], ["Si", 0.2447, 0.2172, 0.4007], ["Si", 0.0207, 0.5174, 0.3992], ["Si", 0.2302, 0.7304, 0.3968], ["Si", 0.5195, 0.0147, 0.3942], ["Si", 0.7339, 0.2216, 0.3962], ["Si", 0.5247, 0.5254, 0.3986], ["Si", 0.7465, 0.7235, 0.3964], ["Si", 0.1313, 0.3682, 0.3632], ["Si", 0.3805, 0.1249, 0.3555], ["Si", 0.1237, 0.8706, 0.3566], ["Si", 0.3803, 0.6277, 0.3591], ["Si", 0.6251, 0.3723, 0.3594], ["Si", 0.8828, 0.125, 0.3577], ["Si", 0.633, 0.8698, 0.3589], ["Si", 0.8822, 0.6171, 0.3561], ["Si", 0.004, 0.2548, 0.3192], ["Si", 0.2506, 0.9984, 0.318], ["Si", 0.9983, 0.7493, 0.3171], ["Si", 0.2522, 0.4968, 0.3207], ["Si", 0.5013, 0.2541, 0.3175], ["Si", 0.7543, 0.9989, 0.3188], ["Si", 0.5014, 0.7525, 0.3184], ["Si", 0.7494, 0.4962, 0.3184], ["Si", 0.125, 0.125, 0.2786], ["Si", 0.375, 0.375, 0.2786], ["Si", 0.125, 0.625, 0.2786], ["Si", 0.375, 0.875, 0.2786], ["Si", 0.625, 0.125, 0.2786], ["Si", 0.875, 0.375, 0.2786], ["Si", 0.625, 0.625, 0.2786], ["Si", 0.875, 0.875, 0.2786], ["Si", 0.0, 0.0, 0.2388], ["Si", 0.25, 0.25, 0.2388], ["Si", 0.0, 0.5, 0.2388], ["Si", 0.25, 0.75, 0.2388], ["Si", 0.5, 0.0, 0.2388], ["Si", 0.75, 0.25, 0.2388], ["Si", 0.5, 0.5, 0.2388], ["Si", 0.75, 0.75, 0.2388], ["Si", 0.125, 0.375, 0.199], ["Si", 0.375, 0.125, 0.199], ["Si", 0.125, 0.875, 0.199], ["Si", 0.375, 0.625, 0.199], ["Si", 0.625, 0.375, 0.199], ["Si", 0.875, 0.125, 0.199], ["Si", 0.625, 0.875, 0.199], ["Si", 0.875, 0.625, 0.199], ["Si", 0.0, 0.25, 0.1592], ["Si", 0.25, 0.0, 0.1592], ["Si", 0.0, 0.75, 0.1592], ["Si", 0.25, 0.5, 0.1592], ["Si", 0.5, 0.25, 0.1592], ["Si", 0.75, 0.0, 0.1592], ["Si", 0.5, 0.75, 0.1592], ["Si", 0.75, 0.5, 0.1592], ["Si", 0.125, 0.125, 0.1194], ["Si", 0.375, 0.375, 0.1194], ["Si", 0.125, 0.625, 0.1194], ["Si", 0.375, 0.875, 0.1194], ["Si", 0.625, 0.125, 0.1194], ["Si", 0.875, 0.375, 0.1194], ["Si", 0.625, 0.625, 0.1194], ["Si", 0.875, 0.875, 0.1194], ["Si", 0.9994, 0.0006, 0.0793], ["Si", 0.2507, 0.2491, 0.0786], ["Si", 0.0004, 0.4981, 0.0799], ["Si", 0.2497, 0.7532, 0.0777], ["Si", 0.5039, 0.9947, 0.0798], ["Si", 0.747, 0.2536, 0.0793], ["Si", 0.499, 0.4992, 0.0782], ["Si", 0.7539, 0.7501, 0.0784], ["Si", 0.1188, 0.3712, 0.0387], ["Si", 0.3805, 0.1197, 0.0411], ["Si", 0.1215, 0.8797, 0.0378], ["Si", 0.3759, 0.6263, 0.037], ["Si", 0.6282, 0.3798, 0.0371], ["Si", 0.8809, 0.1354, 0.0408], ["Si", 0.6312, 0.8769, 0.0373], ["Si", 0.8774, 0.6202, 0.0392], ["Si", 0.9636, 0.2815, 0.9963], ["Si", 0.2469, 0.0102, 0.9994], ["Si", 0.0232, 0.7214, 0.0005], ["Si", 0.2301, 0.5106, 0.0007], ["Si", 0.5222, 0.2291, 0.0014], ["Si", 0.7451, 0.0319, 0.0014], ["Si", 0.5366, 0.7154, 0.9979], ["Si", 0.7524, 0.5081, 0.9945], ["O", 0.7723, 0.4745, 0.5027], ["O", 0.5859, 0.3649, 0.8646], ["Ba", 0.6766, 0.1181, 0.6876], ["Mg", 0.8793, 0.9584, 0.7409], ["Mg", 0.0772, 0.7811, 0.633], ["Mg", 0.0508, 0.0202, 0.653], ["Mg", 0.0923, 0.375, 0.5267], ["O", 0.77, 0.2727, 0.4384], ["Mg", 0.207, 0.2619, 0.6794], ["O", 0.1325, 0.6198, 0.9856], ["Mg", 0.8561, 0.5626, 0.5487], ["Mg", 0.6597, 0.8785, 0.8593], ["Mg", 0.2969, 0.9088, 0.8045], ["O", 0.7495, 0.3437, 0.6838], ["O", 0.4039, 0.1252, 0.6007], ["O", 0.9872, 0.2518, 0.5002], ["O", 0.2007, 0.1383, 0.7221], ["O", 0.2586, 0.7922, 0.4392], ["O", 0.4953, 0.916, 0.8815], ["Mg", 0.2519, 0.2344, 0.5985], ["Ba", 0.4906, 0.477, 0.9282], ["O", 0.9885, 0.2456, 0.9507], ["Ba", 0.684, 0.9385, 0.4852], ["O", 0.459, 0.25, 0.958], ["Ba", 0.0506, 0.7003, 0.7245], ["O", 0.6154, 0.685, 0.8574], ["O", 0.2267, 0.0701, 0.8175], ["Mg", 0.0118, 0.0736, 0.4871], ["O", 0.2674, 0.4425, 0.9598], ["O", 0.9869, 0.45, 0.5681], ["Mg", 0.6329, 0.7271, 0.5664], ["O", 0.6411, 0.1397, 0.989], ["Mg", 0.5893, 0.0258, 0.791], ["Mg", 0.255, 0.9647, 0.7112], ["O", 0.1726, 0.8898, 0.6667], ["O", 0.9857, 0.204, 0.8662], ["O", 0.9745, 0.7503, 0.9567], ["O", 0.2559, 0.8418, 0.7525], ["O", 0.8922, 0.535, 0.7454], ["O", 0.8098, 0.3054, 0.8018], ["O", 0.7883, 0.993, 0.9577], ["O", 0.6331, 0.6063, 0.0045], ["O", 0.2472, 0.7919, 0.8446], ["O", 0.8943, 0.9851, 0.5207], ["Mg", 0.809, 0.1272, 0.7966], ["Ba", 0.5175, 0.9686, 0.9484], ["O", 0.1535, 0.0936, 0.4079], ["Mg", 0.1059, 0.5964, 0.5665], ["Ba", 0.8909, 0.1754, 0.5696], ["O", 0.3861, 0.5804, 0.8656], ["O", 0.8025, 0.7551, 0.4392], ["Ba", 0.7857, 0.1913, 0.9003], ["Mg", 0.879, 0.3631, 0.4715], ["Mg", 0.2785, 0.9708, 0.4449], ["Mg", 0.9635, 0.3451, 0.8294], ["Mg", 0.8448, 0.859, 0.6403], ["O", 0.4863, 0.3982, 0.5339], ["Ba", 0.925, 0.4877, 0.6412], ["Mg", 0.6579, 0.4221, 0.5469], ["O", 0.6423, 0.7237, 0.507], ["Mg", 0.1564, 0.2083, 0.8477], ["O", 0.4809, 0.8844, 0.8014], ["Ba", 0.0235, 0.7587, 0.4732], ["O", 0.9157, 0.8099, 0.7725], ["Mg", 0.5375, 0.5277, 0.8406], ["O", 0.3025, 0.2374, 0.4436], ["O", 0.9924, 0.9224, 0.6072], ["Ba", 0.5353, 0.284, 0.4671], ["Ba", 0.6837, 0.5213, 0.7218], ["Mg", 0.2544, 0.5122, 0.6504], ["Ba", 0.5315, 0.4063, 0.6345], ["O", 0.9683, 0.9786, 0.4385], ["O", 0.9658, 0.0823, 0.774], ["Ba", 0.3896, 0.7724, 0.6362], ["O", 0.2385, 0.2205, 0.897], ["O", 0.4542, 0.9691, 0.4336], ["Mg", 0.4364, 0.7634, 0.8549], ["Ba", 0.4387, 0.1434, 0.8615], ["O", 0.7975, 0.8155, 0.8907], ["Ba", 0.0044, 0.9301, 0.8348], ["O", 0.9709, 0.7027, 0.5442], ["O", 0.748, 0.5395, 0.9451], ["O", 0.4688, 0.4905, 0.4402], ["O", 0.4164, 0.5795, 0.6742], ["O", 0.7123, 0.0396, 0.8373], ["Mg", 0.7214, 0.616, 0.4708], ["Ba", 0.4087, 0.6443, 0.4981], ["Mg", 0.1325, 0.1379, 0.7738], ["O", 0.1328, 0.425, 0.6842], ["Mg", 0.6335, 0.3266, 0.8099], ["Mg", 0.6894, 0.6905, 0.914], ["O", 0.178, 0.6455, 0.6169], ["Ba", 0.3147, 0.9544, 0.5547], ["O", 0.8653, 0.3937, 0.988], ["O", 0.8839, 0.9895, 0.6817], ["O", 0.629, 0.1139, 0.4079], ["O", 0.9893, 0.5104, 0.8522], ["O", 0.7431, 0.8457, 0.5925], ["O", 0.4509, 0.7692, 0.5651], ["Mg", 0.3233, 0.4194, 0.5532], ["Ba", 0.3782, 0.3122, 0.752], ["Mg", 0.5102, 0.1966, 0.5595], ["O", 0.9592, 0.4903, 0.4407], ["O", 0.1932, 0.1194, 0.9719], ["O", 0.1893, 0.0192, 0.4915], ["O", 0.7193, 0.0377, 0.7525], ["O", 0.4303, 0.9601, 0.6885], ["O", 0.5649, 0.4815, 0.7852], ["Ba", 0.205, 0.7964, 0.9201], ["O", 0.125, 0.6259, 0.4078], ["Ba", 0.8256, 0.6314, 0.8126], ["O", 0.4007, 0.2577, 0.6807], ["Mg", 0.2802, 0.1743, 0.498], ["Mg", 0.2796, 0.2636, 0.9506], ["Ba", 0.9847, 0.4973, 0.9269], ["Mg", 0.9007, 0.8866, 0.9303], ["Mg", 0.3904, 0.0993, 0.6562], ["O", 0.4466, 0.1114, 0.514], ["Mg", 0.0897, 0.129, 0.9213], ["O", 0.5223, 0.1932, 0.7922], ["O", 0.1258, 0.3102, 0.7996], ["Ba", 0.9545, 0.323, 0.7329], ["O", 0.0457, 0.9624, 0.9084], ["O", 0.6427, 0.6175, 0.4118], ["O", 0.9311, 0.7107, 0.6587], ["Mg", 0.899, 0.8609, 0.5625], ["O", 0.7049, 0.5577, 0.5814], ["O", 0.2267, 0.2655, 0.5429], ["O", 0.6757, 0.2544, 0.5687], ["Ba", 0.2031, 0.5609, 0.8261], ["O", 0.1395, 0.1669, 0.6358], ["O", 0.5359, 0.7297, 0.9498], ["O", 0.209, 0.5263, 0.5257], ["O", 0.3145, 0.908, 0.9725], ["Ba", 0.4642, 0.7745, 0.7381], ["O", 0.3123, 0.4005, 0.6092]]}, "structure_after_r2scan": {"lattice_angstrom": [[10.88, 0.0, 0.0], [0.0, 10.88, 0.0], [0.0, 0.0, 34.166]], "sites_fractional": [["Si", 0.0212, 0.0161, 0.397], ["Si", 0.2402, 0.2198, 0.4006], ["Si", 0.0196, 0.5181, 0.3999], ["Si", 0.2277, 0.7316, 0.3975], ["Si", 0.5151, 0.0152, 0.3948], ["Si", 0.7307, 0.221, 0.3966], ["Si", 0.5228, 0.5276, 0.3992], ["Si", 0.7457, 0.7261, 0.3959], ["Si", 0.128, 0.369, 0.3633], ["Si", 0.3776, 0.1263, 0.356], ["Si", 0.1222, 0.871, 0.357], ["Si", 0.3782, 0.6286, 0.3597], ["Si", 0.6225, 0.3723, 0.3601], ["Si", 0.8809, 0.1259, 0.3581], ["Si", 0.6303, 0.8715, 0.3591], ["Si", 0.8821, 0.6182, 0.3566], ["Si", 0.0029, 0.2542, 0.319], ["Si", 0.2496, 0.9984, 0.3181], ["Si", 0.9984, 0.7488, 0.3171], ["Si", 0.2511, 0.4972, 0.3207], ["Si", 0.5006, 0.2534, 0.3176], ["Si", 0.7532, 0.9991, 0.3188], ["Si", 0.5008, 0.7517, 0.3186], ["Si", 0.7487, 0.4962, 0.3188], ["Si", 0.125, 0.125, 0.2786], ["Si", 0.375, 0.375, 0.2786], ["Si", 0.125, 0.625, 0.2786], ["Si", 0.375, 0.875, 0.2786], ["Si", 0.625, 0.125, 0.2786], ["Si", 0.875, 0.375, 0.2786], ["Si", 0.625, 0.625, 0.2786], ["Si", 0.875, 0.875, 0.2786], ["Si", 0.0, 0.0, 0.2388], ["Si", 0.25, 0.25, 0.2388], ["Si", 0.0, 0.5, 0.2388], ["Si", 0.25, 0.75, 0.2388], ["Si", 0.5, 0.0, 0.2388], ["Si", 0.75, 0.25, 0.2388], ["Si", 0.5, 0.5, 0.2388], ["Si", 0.75, 0.75, 0.2388], ["Si", 0.125, 0.375, 0.199], ["Si", 0.375, 0.125, 0.199], ["Si", 0.125, 0.875, 0.199], ["Si", 0.375, 0.625, 0.199], ["Si", 0.625, 0.375, 0.199], ["Si", 0.875, 0.125, 0.199], ["Si", 0.625, 0.875, 0.199], ["Si", 0.875, 0.625, 0.199], ["Si", 0.0, 0.25, 0.1592], ["Si", 0.25, 0.0, 0.1592], ["Si", 0.0, 0.75, 0.1592], ["Si", 0.25, 0.5, 0.1592], ["Si", 0.5, 0.25, 0.1592], ["Si", 0.75, 0.0, 0.1592], ["Si", 0.5, 0.75, 0.1592], ["Si", 0.75, 0.5, 0.1592], ["Si", 0.125, 0.125, 0.1194], ["Si", 0.375, 0.375, 0.1194], ["Si", 0.125, 0.625, 0.1194], ["Si", 0.375, 0.875, 0.1194], ["Si", 0.625, 0.125, 0.1194], ["Si", 0.875, 0.375, 0.1194], ["Si", 0.625, 0.625, 0.1194], ["Si", 0.875, 0.875, 0.1194], ["Si", 0.9991, 0.0008, 0.0799], ["Si", 0.2497, 0.2495, 0.0791], ["Si", 0.9993, 0.499, 0.0804], ["Si", 0.2485, 0.754, 0.0783], ["Si", 0.5033, 0.9959, 0.0802], ["Si", 0.7465, 0.2534, 0.08], ["Si", 0.498, 0.501, 0.0788], ["Si", 0.7526, 0.7509, 0.0789], ["Si", 0.1175, 0.3713, 0.0396], ["Si", 0.3788, 0.1208, 0.0419], ["Si", 0.12, 0.8804, 0.0387], ["Si", 0.3745, 0.6283, 0.0379], ["Si", 0.6272, 0.381, 0.0387], ["Si", 0.8808, 0.1351, 0.0417], ["Si", 0.6309, 0.8786, 0.038], ["Si", 0.8753, 0.6212, 0.0402], ["Si", 0.961, 0.2831, 0.9981], ["Si", 0.2455, 0.0099, 0.0008], ["Si", 0.02, 0.7237, 0.0022], ["Si", 0.2277, 0.5134, 0.0026], ["Si", 0.5209, 0.2319, 0.0034], ["Si", 0.7434, 0.0338, 0.0026], ["Si", 0.5358, 0.7179, 0.9996], ["Si", 0.7498, 0.5088, 0.9962], ["O", 0.7586, 0.4798, 0.5015], ["O", 0.5774, 0.3736, 0.8666], ["Ba", 0.6554, 0.1328, 0.6886], ["Mg", 0.8671, 0.9714, 0.7409], ["Mg", 0.0492, 0.782, 0.6351], ["Mg", 0.0406, 0.0211, 0.6539], ["Mg", 0.082, 0.3797, 0.5259], ["O", 0.7651, 0.2701, 0.4394], ["Mg", 0.2033, 0.263, 0.6826], ["O", 0.1292, 0.622, 0.9879], ["Mg", 0.8451, 0.5686, 0.5459], ["Mg", 0.6577, 0.8834, 0.8613], ["Mg", 0.2901, 0.9193, 0.8054], ["O", 0.7356, 0.3584, 0.6855], ["O", 0.4058, 0.1421, 0.6005], ["O", 0.9786, 0.2551, 0.5], ["O", 0.1921, 0.1442, 0.7255], ["O", 0.2539, 0.7936, 0.4404], ["O", 0.4932, 0.9228, 0.8829], ["Mg", 0.2472, 0.2382, 0.5984], ["Ba", 0.4845, 0.4833, 0.9293], ["O", 0.9865, 0.2481, 0.9525], ["Ba", 0.6885, 0.9442, 0.4803], ["O", 0.4584, 0.2559, 0.9601], ["Ba", 0.0324, 0.7106, 0.7255], ["O", 0.6089, 0.6895, 0.86], ["O", 0.221, 0.0805, 0.8196], ["Mg", 0.0088, 0.0766, 0.487], ["O", 0.2641, 0.4454, 0.9615], ["O", 0.9729, 0.454, 0.5667], ["Mg", 0.6207, 0.7334, 0.5658], ["O", 0.6391, 0.1417, 0.9914], ["Mg", 0.5821, 0.0303, 0.7928], ["Mg", 0.2357, 0.9695, 0.7125], ["O", 0.1398, 0.8811, 0.6731], ["O", 0.9843, 0.2139, 0.8687], ["O", 0.9699, 0.7529, 0.9585], ["O", 0.2418, 0.8479, 0.755], ["O", 0.8807, 0.5409, 0.7493], ["O", 0.803, 0.3121, 0.8059], ["O", 0.7838, 0.9962, 0.9585], ["O", 0.6281, 0.6051, 0.0062], ["O", 0.2387, 0.8048, 0.8462], ["O", 0.8868, 0.9903, 0.5204], ["Mg", 0.8001, 0.1356, 0.7978], ["Ba", 0.5135, 0.973, 0.9501], ["O", 0.1506, 0.0951, 0.4093], ["Mg", 0.0908, 0.6001, 0.5668], ["Ba", 0.8791, 0.1798, 0.5675], ["O", 0.3748, 0.5904, 0.8654], ["O", 0.7962, 0.7567, 0.4399], ["Ba", 0.7827, 0.1981, 0.901], ["Mg", 0.8704, 0.3678, 0.4711], ["Mg", 0.2729, 0.9732, 0.445], ["Mg", 0.9601, 0.3536, 0.8308], ["Mg", 0.8249, 0.8736, 0.6401], ["O", 0.4761, 0.3958, 0.5372], ["Ba", 0.8904, 0.4999, 0.6376], ["Mg", 0.6482, 0.4301, 0.5473], ["O", 0.6276, 0.7321, 0.5063], ["Mg", 0.1547, 0.2202, 0.8501], ["O", 0.4731, 0.8876, 0.8018], ["Ba", 0.0165, 0.7563, 0.4722], ["O", 0.8992, 0.8213, 0.7734], ["Mg", 0.5278, 0.5359, 0.8417], ["O", 0.295, 0.2478, 0.4437], ["O", 0.9779, 0.9274, 0.6083], ["Ba", 0.5295, 0.2867, 0.4655], ["Ba", 0.6755, 0.538, 0.7236], ["Mg", 0.2295, 0.5136, 0.6517], ["Ba", 0.511, 0.4118, 0.6361], ["O", 0.9654, 0.9785, 0.439], ["O", 0.9568, 0.0919, 0.7751], ["Ba", 0.3564, 0.7733, 0.6356], ["O", 0.2375, 0.2241, 0.8996], ["O", 0.45, 0.9728, 0.4349], ["Mg", 0.4307, 0.7736, 0.8551], ["Ba", 0.4355, 0.1504, 0.8638], ["O", 0.7969, 0.8165, 0.8912], ["Ba", 0.0004, 0.9384, 0.8358], ["O", 0.9593, 0.7087, 0.5441], ["O", 0.7449, 0.5405, 0.9469], ["O", 0.4762, 0.5016, 0.4432], ["O", 0.3899, 0.5866, 0.676], ["O", 0.708, 0.0443, 0.839], ["Mg", 0.6994, 0.6195, 0.4698], ["Ba", 0.3927, 0.6561, 0.4969], ["Mg", 0.1233, 0.1489, 0.7766], ["O", 0.1155, 0.4185, 0.6852], ["Mg", 0.627, 0.3353, 0.8118], ["Mg", 0.6884, 0.6929, 0.9155], ["O", 0.1469, 0.6446, 0.6194], ["Ba", 0.3295, 0.9665, 0.5534], ["O", 0.8614, 0.3935, 0.9897], ["O", 0.8678, 0.0055, 0.6814], ["O", 0.6258, 0.1135, 0.4088], ["O", 0.986, 0.519, 0.8542], ["O", 0.7289, 0.8553, 0.5917], ["O", 0.437, 0.7641, 0.5666], ["Mg", 0.3116, 0.4273, 0.5541], ["Ba", 0.3702, 0.3157, 0.7548], ["Mg", 0.5053, 0.2154, 0.5585], ["O", 0.9602, 0.4924, 0.4421], ["O", 0.1903, 0.1197, 0.9737], ["O", 0.1871, 0.0239, 0.4925], ["O", 0.7077, 0.0505, 0.7532], ["O", 0.4053, 0.9614, 0.6866], ["O", 0.5588, 0.4891, 0.7866], ["Ba", 0.1984, 0.7981, 0.921], ["O", 0.1248, 0.6256, 0.4092], ["Ba", 0.8177, 0.639, 0.8158], ["O", 0.3964, 0.2596, 0.6834], ["Mg", 0.2732, 0.1825, 0.4978], ["Mg", 0.2772, 0.2655, 0.9534], ["Ba", 0.9838, 0.4974, 0.9288], ["Mg", 0.8973, 0.8893, 0.9313], ["Mg", 0.365, 0.1051, 0.6546], ["O", 0.4432, 0.124, 0.5135], ["Mg", 0.0866, 0.1324, 0.9226], ["O", 0.5169, 0.1996, 0.7949], ["O", 0.1222, 0.3214, 0.8016], ["Ba", 0.9428, 0.3306, 0.7329], ["O", 0.0414, 0.966, 0.9093], ["O", 0.6424, 0.6195, 0.4101], ["O", 0.8986, 0.7193, 0.6609], ["Mg", 0.8872, 0.8668, 0.5622], ["O", 0.6994, 0.5656, 0.5813], ["O", 0.2158, 0.2713, 0.5434], ["O", 0.6729, 0.2657, 0.5703], ["Ba", 0.1926, 0.58, 0.8242], ["O", 0.1712, 0.1447, 0.6404], ["O", 0.5362, 0.734, 0.9516], ["O", 0.1978, 0.5339, 0.5264], ["O", 0.3119, 0.9076, 0.9734], ["Ba", 0.4457, 0.7813, 0.7364], ["O", 0.2939, 0.407, 0.6104]]}, "definitions": "The barrier for holes is the channel's valence edge less the insulator's, and that for electrons is the insulator's conduction edge less the channel's. By our own rule, the glass's valence edge passes over one filled level for every 20 anions, which in oxides usually puts it 0.2 to 0.7 eV under the highest, and with nitrogen can put it further. Its conduction edge passes over up to as many empty levels that are spread over fewer than ten atoms.", "run_times": ["r²SCAN and HSE06 on the channel's crystal in our DFT code (8 atoms): 26 s on 16 vCPUs (Intel Xeon).", "melt, quench and vibrations of the glass with PET-MAD, 6 runs (110 atoms): 2,483 to 2,905 s each on 4 vCPUs (AMD EPYC).", "r²SCAN relaxation of the glass in our DFT code, 6 runs (110 atoms): 106 to 374 s each on 16 vCPUs (AMD EPYC, Intel Xeon).", "levels of the glass in our DFT code, once with HSE06 and twice with dielectric-dependent PBE0, 6 runs (110 atoms): 576 to 788 s each on 16 vCPUs (AMD EPYC, Intel Xeon).", "melt and quench of the insulator on the channel with PET-MAD, 10 runs (224 atoms): 533 to 1,401 s each on 16 vCPUs (AMD EPYC, Intel Xeon).", "r²SCAN relaxation of the stack in our DFT code, 10 runs (224 atoms): 156 to 349 s each on 16 vCPUs (AMD EPYC, Intel Xeon)."]}